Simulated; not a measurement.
{"formula": "Ba5Nb4O15", "space_group": "P-3m1", "property": "each d shell's own U and V, and the gap and moments with them", "method": {"name": "linear response for U and V, starting from the crystal as relaxed in r²SCAN", "program": "dft", "settings": {"element": "Nb"}, "run_in": "PBEsol+U+V", "as_run": ["The DFT code calculated U and V by linear response in PBEsol, without spin and with no atom moved, and repeated that until they were self-consistent."], "by_quantity": ["band gap: PBEsol with its own U and V"], "in_general": "U, the repulsion within a d shell, and V, that with the ligands' p shells, come from their occupations' response to shifted levels, self-consistently in PBEsol, on the ground state's structure and magnetic order. A U belongs to its functional and orbitals, here the 2+ ions'. Gaps missed measured ones by 0.7 eV on average. A 3d oxide's valence top can be falsely O p, as in LiCoO₂. The DFT code calculates the states, their responses and each U and V. Our own scripts take means, gaps and orbitals' shares from its outputs, and the middle of any V that it gives only as a range.", "caveats": ["U and V are calculated, but the orbitals on which they act were chosen here partly for giving gaps nearer to some measured ones, perhaps including this crystal's."]}, "notes": ["The DFT code calculated U and V by linear response in PBEsol, without spin and with no atom moved, and repeated that until they were self-consistent."], "structure": {"cell": {"a": 5.811, "c": 11.821}, "sites": [["Ba", "1a", 0, 0, 0], ["Ba", "2d", "1/3", "2/3", 0.2083], ["Ba", "2d", "1/3", "2/3", 0.5708], ["Nb", "2c", 0, 0, 0.317], ["Nb", "2d", "1/3", "2/3", 0.8948], ["O", "3e", 0.5, 0, 0], ["O", "6i", 0.1634, 0.8366, 0.3871], ["O", "6i", 0.1696, 0.8304, 0.8082]], "relaxed_in": "r²SCAN", "starting_structure": "a measured one from the Crystallography Open Database"}, "values": {"mean_U_by_linear_response_in_eV": 4.13, "mean_V_to_the_ligands_by_linear_response_in_eV": 1.31, "band_gap_by_PBEsol+U+V_in_eV": 3.7, "largest_moment_of_an_atom_by_PBEsol+U+V_in_μB": 0, "d_share_of_the_valence-band_top_by_PBEsol+U+V_in_%": 0}, "notes_on_the_results": {"notes": ["U: Nb1 3.95 and Nb2 4.31 eV. V: Nb–O 1.56 eV at 1.84 Å and 0.95 eV at 2.26 Å, with 1.27 to 1.44 eV at lengths between.", "Raising the d levels of one Nb atom drives electrons out of its shell at 0.389 per eV with the potential held, and at 0.163 once the other electrons have responded, on average over the Nb atoms. U is roughly the difference of those two rates' reciprocals.", "Occupations of the natural d orbitals, out of 1: Nb1, 2.97 electrons, 0.34 × 2, 0.27 × 2, 0.25 of each spin; Nb2, 2.85 electrons, 0.33 × 2, 0.25 × 3 of each spin.", "Band gap: U and V give 3.70 eV, the same U alone gives 3.13 eV, and plain PBEsol gives 2.76 eV.", "Within 0.3 eV of the k-mesh's band edges, the valence band is 98% O p, and the conduction band 74% Nb d and 17% O p. Here d is counted on the 2+ ions' orbitals."]}, "run_times": {"this_calculation": ["PBEsol+U+V self-consistent Hubbard parameters by DFPT with ground states and bands (24 atoms, 2×2×2 k-mesh, 9-point q-mesh): 4.6 min on 16 vCPUs (AMD EPYC)."]}}